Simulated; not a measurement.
{"formula": "PrNiSi2", "space_group": "Cmcm", "property": "optical response and colour of a metal", "method": {"name": "r²SCAN", "program": "our DFT code", "known_error": "In our tests on 21 metals, its reflectance near 633 nm missed the measured one by 4 percentage points in the median, but by 19 to 28 in copper, TiN and AuAl₂, and in an earlier test by 38 in VN."}, "notes": ["The spectrum is that of independent particles, without local fields or spin–orbit coupling. The free electrons' damping isn't calculated, but taken as 0.1 eV. The transitions between bands are smeared by 0.1 eV, and their lifetimes, which would smooth peaks and dips, are left out.", "A reflectance is a flat surface's at normal incidence, and the colour is that of its mirror reflection in daylight. They and ε are means over polarisations. The film is free-standing and has that mean ε, and the sunlight is AM1.5G. The sphere is far smaller than the wavelength, and a value for a range is a mean over photon energy.", "The 4f electrons of Pr are held in the core, so every transition from or to them is missing.", "The lowest plasmon is taken as the first energy at which ε₁ rises through zero with an ε₂ under 2, or under 5 if that zero is sharp. The strongest peak of energy loss can lie far higher. Over 8 eV ε₁ often grazes zero, so the plasmon can be many eV wide, and another zero could have counted. Its energy hasn't been tested against measurement.", "The remaining notes are on the crystal's structure and ground state.", "Pr is calculated as trivalent, with its 4f electrons held in the core, so their moment and levels are left out. Its PAW file is pslibrary's, regenerated with an added f projector that was set by agreement with VASP."], "values": {"unscreened_plasma_energy_of_free_electrons_eV": 4.6, "least_unscreened_plasma_energy_over_polarisations_eV": 3.58, "polarisation_of_plasmon_and_onset": "along c", "lowest_plasmon_eV": 15.97, "interband_onset_eV": null, "reflectance_percent": {"450 nm": 46, "550 nm": 48, "633 nm": 50, "650 nm": 50}, "permittivity_at_633_nm": {"ε1": 2.8, "ε2": 18}, "interband_ε2": {"0.5 eV": 33, "0.75 eV": 19, "1 eV": 16, "1.25 eV": 18, "1.5 eV": 19, "2 eV": 18, "3 eV": 14, "5 eV": 9.8}, "colour_CIELAB": {"L*": 75, "a*": 2, "b*": 2, "C*": 3}, "sunlight_absorbed_by_an_opaque_piece_percent": 47, "daylight_through_a_10_nm_film_percent": 27, "width_of_hyperbolic_range_eV": 0.0, "absorption_of_a_small_sphere_in_water_um2_per_um3": {"400 to 700 nm": 15, "700 to 1350 nm": 6.8}, "mean_interband_ε2_from_800_to_2500_nm": 19}, "structure": {"cell": {"a": 4.174, "b": 16.465, "c": 4.065}, "sites": [["Pr", "4c", 0, 0.107, 0.25], ["Ni", "4c", 0, 0.3179, 0.25], ["Si", "4c", 0, 0.4589, 0.25], ["Si", "4c", 0, 0.75, 0.25]], "relaxed_in": "r²SCAN", "starting_structure": "a calculated one from the Materials Project"}, "ground_state": {"method": "r²SCAN", "program": "our DFT code", "energy_above_hull_meV_per_atom": 0, "magnetic_order_without_4f_moments": "none"}, "notes_on_the_results": {"notes": ["The free electrons' plasma energy is 4.60 eV (4.8 along a, 3.6 along b and 5.2 along c). The plasmon is given for light polarised along c, where the crystal conducts best. That polarisation's ε₁ first rises through zero at 1.91 eV, but with an ε₂ of 16 that is too damped to count as a plasmon. The lowest zero that is sharp, or has little loss, is the plasmon at 15.97 eV.", "For light polarised along c, the ε₂ of the transitions between bands is already over 1 at 0.3 eV, the lowest energy that is looked at, so no onset is given. A clear window, in which it stays under 1 just above the plasmon, is looked for only where the plasmon lies under 5 eV.", "At 633 nm, depending on the polarisation, it reflects 49% along a, 51% along b and 49% along c, a contrast of 2 points.", "The absorption of a small sphere of it in water has no strong, clear peak between 0.5 and 5 eV, but rises to 48 μm² per μm³ by 5 eV. The sphere's plasmon needs ε₁ near −3.5 and a small ε₂.", "From 4.22 eV to 5.26 eV, ε₁ is negative for one polarisation and positive for another, and that is the widest of several such stretches. But to count as hyperbolic it has to be larger in size than ε₂ in both, and no such range is 0.05 eV wide. Within that stretch it comes nearest at 4.82 eV, where ε is 2.1 + 10i along a, −1.8 + 8.6i along b and −0.03 + 11i along c."]}, "run_times": {"this_property": ["Our DFT code, r²SCAN single point with independent-particle optics (8 atoms, 448 k-points, 62 empty bands): 15 min on 4 vCPUs (AMD EPYC)."]}}